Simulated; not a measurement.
{"formula": "AgAu15In4", "space_group": "P4/mmm", "property": "relaxed structure and formation energy", "method": {"name": "r²SCAN", "program": "dft", "known_error": "On alloys and other crystals with few anions or none in our tests, it missed measured formation enthalpies by 0.05 eV per atom and volumes by 1.5% on average. Its competing phases and elements may have used any of our builds. Put on one zero, their energies agreed within 0.13 meV per atom in nine of ten, but about one magnetic run in fifty ended in another state."}, "notes": ["A learned potential took the relaxation's first steps, and DFT finished it. No distortion of lower symmetry was looked for, except any that an order of spins or orbitals brings, so the crystal may be unstable against one.", "The values with spin–orbit coupling rest on a further run, with no atom moved. All the others leave it out.", "The hull is built from a list of measured and predicted phases of these elements, in the same method. Most of those were relaxed by a learned potential and then loosely by DFT, which in a few left the potential's cell as it was.", "In our tests the cohesive energies of 22 transition metals missed by 0.4 eV per atom on average, and a compound carries its elements' errors in proportion.", "The states at the Fermi level are averaged over about 0.1 eV.", "A label such as Au1 counts that element's sites, in the structure's order.", "The formation energy is relative to fcc Ag, fcc Au and tetragonal In.", "Our list of phases has no other structure of this formula, so none was compared."], "structure": {"cell": {"a": 4.173, "c": 20.909}, "sites": [["Ag", "1a", 0, 0, 0], ["Au", "1c", 0.5, 0.5, 0], ["Au", "2e", 0, 0.5, 0.5], ["Au", "2h", 0.5, 0.5, 0.1981], ["Au", "2h", 0.5, 0.5, 0.3983], ["Au", "4i", 0, 0.5, 0.0973], ["Au", "4i", 0, 0.5, 0.2979], ["In", "2g", 0, 0, 0.196], ["In", "2g", 0, 0, 0.3992]], "relaxed_in": "r²SCAN", "before_relaxation": {"source": "a calculated one from the Alexandria database", "space_group": "P4/mmm", "cell": {"a": 4.261, "c": 20.626}, "sites": [["Ag", "1a", 0, 0, 0], ["Au", "1c", 0.5, 0.5, 0], ["Au", "2e", 0, 0.5, 0.5], ["Au", "2h", 0.5, 0.5, 0.198], ["Au", "2h", 0.5, 0.5, 0.3987], ["Au", "4i", 0, 0.5, 0.0976], ["Au", "4i", 0, 0.5, 0.2979], ["In", "2g", 0, 0, 0.1964], ["In", "2g", 0, 0, 0.3986]]}}, "values": {"formation_energy_eV_per_atom": -0.105, "energy_above_hull_meV_per_atom": 20, "cohesive_energy_eV_per_atom": 3.3, "band_gap_eV": 0.0, "states_at_fermi_level_per_eV_per_atom": 0.32, "unenhanced_sommerfeld_coefficient_mJ_per_K2_per_mol_of_atoms": 0.76, "density_g_per_cm3": 16.06, "volume_Å3_per_atom": 18.21, "magnetic_order": "none", "formation_energy_with_spin_orbit_eV_per_atom": -0.105, "band_gap_with_spin_orbit_eV": 0.0, "states_at_fermi_level_with_spin_orbit_per_eV_per_atom": 0.34, "dimensions_of_bonding": 3, "is_polar": false, "nearest_neighbours_Å": {"Ag–Au": 2.91, "Au–Au": 2.91, "Au–In": 2.93}, "neighbours": {"Ag": "12 Au (8 at 2.91 and 4 at 2.95 Å) [cuboctahedron]", "Au1": "8 Au at 2.91 Å and 4 Ag at 2.95 Å [cuboctahedron]", "Au2, Au3 and Au4": "8 Au at 2.95 to 2.98 Å and 4 In at 2.95 to 2.97 Å [cuboctahedron]", "Au5": "2 Ag at 2.91 Å, 8 Au (2 at 2.91, 4 at 2.95 and 2 at 2.97 Å) and 2 In at 2.93 Å [cuboctahedron]", "Au6": "8 Au (6 at 2.95 and 2 at 2.96 Å) and 4 In (2 at 2.97 and 2 at 2.98 Å) [cuboctahedron]", "In1 and In2": "12 Au at 2.93 to 2.98 Å [cuboctahedron]"}, "lowest_mixture_of_other_formulas": [{"formula": "Au10In3", "space_group": "P6_3/m", "share_of_atoms": 0.743, "formation_energy_eV_per_atom": -0.131, "structure_is_from": "the Materials Project"}, {"formula": "AgAu3", "space_group": "Pm-3m", "share_of_atoms": 0.2, "formation_energy_eV_per_atom": -0.06, "structure_is_from": "the Materials Project"}, {"formula": "AuIn", "space_group": "Cmcm", "share_of_atoms": 0.057, "formation_energy_eV_per_atom": -0.28, "structure_is_from": "our own calculations"}], "energy_above_that_mixture_meV_per_atom": 20}, "notes_on_the_results": {"notes": ["The relaxed crystal is itself among the listed phases, one from Alexandria.", "No lower state came from starting with parallel spins."]}, "run_times": {"relaxation_and_ground_state": ["The learned potential PET-MAD, first guess at the structure, which DFT may not use (20 atoms): 12 s on 4 vCPUs (AMD EPYC).", "r²SCAN single point, 2 runs (20 atoms): 26 s (98 k-points, light settings) and 49 s (32 k-points, spin-polarised) on 4 vCPUs (Intel Xeon).", "r²SCAN single point, 3 runs (20 atoms): from 6 s (98 k-points, spin-polarised, light settings) to 32 s (576 k-points) on 16 vCPUs, summing to 50 s.", "r²SCAN relaxation, 2 runs (20 atoms): 9 s (98 k-points, 7 steps) and 70 s (576 k-points, 4 steps) on 16 vCPUs.", "r²SCAN single point with band energies (20 atoms, 128 k-points, bands at 77 k-points): 10 s on 16 vCPUs (AMD EPYC).", "r²SCAN single point with density of states (20 atoms, 50 k-points, 400-point k-mesh for the density of states): 18 s on 16 vCPUs (Intel Xeon).", "r²SCAN+SOC single point with density of states (20 atoms, 50 k-points, 400-point k-mesh for the density of states): 60 s on 16 vCPUs (Intel Xeon).", "Together these used 64 vCPU-minutes."]}}